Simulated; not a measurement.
{"formula": "NaGdSe2", "space_group": "R-3m", "property": "band gap and magnetic moments under pressure", "method": {"name": "r²SCAN+rVV10, from cells of slightly less and more volume with the shape and atoms relaxed, at 0 K", "program": "dft", "known_error": "In our tests of r²SCAN on nine mostly stiff crystals without moments, the gap's dE/d ln V was on average 1.0 eV from the measured one and its dE/dP 7 meV per GPa, though a soft crystal's error per GPa can be many times that, and those tests say nothing of a magnet's slopes."}, "notes": ["The remaining notes are on the crystal's structure and ground state.", "The gap in r²SCAN+rVV10 is typically 20 to 30% too narrow, by our tests.", "r²SCAN+rVV10 can choose the wrong magnetic order, or give one to a crystal that really has none."], "values": {"gap_slope_with_pressure_meV_per_GPa": -51.1, "gap_slope_with_log_volume_eV": 2.15, "least_direct_gap_slope_with_log_volume_eV": 2.15, "log_moment_slope_with_log_volume": 0.01, "hydrostatic_bulk_modulus_GPa": 42.0}, "structure": {"cell": {"a": 4.155, "c": 20.582}, "sites": [["Na", "3a", 0, 0, 0], ["Gd", "3b", 0, 0, 0.5], ["Se", "6c", 0, 0, 0.2451]], "relaxed_in": "r²SCAN+rVV10", "starting_structure": "a calculated one from the Materials Project"}, "ground_state": {"method": "r²SCAN+rVV10", "program": "dft", "energy_above_hull_meV_per_atom": 0, "band_gap_eV": 2.22, "magnetic_order": "antiferromagnetic"}, "notes_on_the_results": {"notes": ["With 2% less and more volume (steps of 0.02 in ln V), and the shape and atoms relaxed, in the same magnetic order, the pressure changes by +0.88 and −0.80 GPa, which is a bulk modulus of 42.0 GPa. Each 1% of volume changes a by 0.25% and c by 0.50%.", "The r²SCAN+rVV10 gap changes by −43 meV when squeezed and by +42 meV when stretched, so dE/d ln V is 2.15 eV and dE/dP is −51.1 meV per GPa.", "The gap stays direct, so the least direct gap has nearly the same slope.", "The integral of the spin density's size, which is 1.79 μB per atom, changes by −0.02% when squeezed and by +0.02% when stretched, so d ln m/d ln V is 0.01."]}, "run_times": {"this_property": ["r²SCAN+rVV10 relaxation in a fixed cell, 7 runs (8 atoms, 200 k-points, spin-polarised): from 9 s (1 step) to 26 s (3 steps) on 16 vCPUs (AMD EPYC), summing to 2.0 min.", "r²SCAN+rVV10 single point with band energies, 3 runs (8 atoms, 200 k-points, bands at 55 k-points, spin-polarised): 11 to 18 s each on 16 vCPUs (AMD EPYC), summing to 47 s.", "Together these used 44 vCPU-minutes."]}}